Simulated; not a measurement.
{"formula": "K3Bi2NpTe6", "space_group": "C2/m", "property": "orbital make-up of the electronic states", "method": {"name": "r²SCAN+rVV10, with Löwdin's projections of the states", "program": "our DFT code", "known_error": "In our tests on 61 crystals, our DFT code and VASP agreed within 0.05 eV on a centre and 1 point on a share nine times in ten, but another choice of orbitals often changes a share by 10 to 60% of itself, and typically moves a centre by 0.1 eV, or by 0.3 for an early metal's d and 0.7 for a metal's p."}, "notes": ["Our DFT code projects the states on free atoms' orbitals, made orthogonal by Löwdin's method, and our own script averages over energy, so counts and shares are approximate.", "A shell's centre is the mean energy of the middle 80% of its filled states, over all its element's atoms, and its marks are the means around their 10% and 90% points. Its count includes its share of the bonds, so a formally empty shell has one too.", "In reality the 5f states of Np are much changed by spin–orbit coupling and by correlation, which are left out, so their figures are only a rough guide.", "The shares of the highest filled and the lowest empty state are means over any states that are degenerate with them. Those within 0.3 eV can differ, since a flatter band nearby can outweigh that state.", "The rest of the states lies in shells that aren't named, such as most elements' outer s, or in no orbital, as between the atoms. Most metals' empty p shells aren't projected on, so their neighbours' counts and shares take in part of that weight.", "The d shell of Np is wide enough to take in part of the neighbours' states, so its weight in the filled states can be too high.", "These states are calculated without spin–orbit coupling, which would split Bi 6p and Te 5p, and could mix or swap the make-up of the band edges.", "The remaining notes are on the crystal's structure and ground state.", "A partly filled 5f shell has several states in r²SCAN, and a calculation can end in one that is up to 0.1 eV per atom above the lowest, with another gap and another ranking of the magnetic orders.", "The ground state's moments on neptunium are the spins alone, without the orbital moments that spin–orbit coupling brings. The real moments on neptunium, and their order, may be quite different, or they may vanish.", "The ground state's band edges weren't searched for again with spin–orbit coupling, so its gap with that may be too wide. The ground state's two gaps alone don't show whether spin–orbit coupling has inverted the bands.", "With moments on an open 5f shell, the gap in r²SCAN+rVV10 was typically one to two thirds of HSE06's in our tests, both without spin–orbit coupling, which may narrow them.", "With spin–orbit coupling a gap in r²SCAN+rVV10 is usually too narrow, unless the bands are inverted, so it needn't be nearer the real one than the gap without.", "r²SCAN+rVV10 can choose the wrong magnetic order, or give one to a crystal that really has none."], "structure": {"cell": {"a": 7.882, "b": 13.651, "c": 8.569, "beta": 107.86}, "sites": [["K", "2a", 0, 0, 0], ["K", "4g", 0, 0.3331, 0], ["Bi", "4h", 0, 0.1667, 0.5], ["Np", "2d", 0, 0.5, 0.5], ["Te", "4i", 0.2366, 0, 0.7163], ["Te", "8j", 0.2398, 0.3322, 0.716]], "relaxed_in": "r²SCAN+rVV10", "starting_structure": "a calculated one from the Alexandria database"}, "values": {"filled_shells": {"K 3p": {"electrons_per_atom": 6.0, "centre_eV": -14.12, "lower_mark_eV": -14.2, "upper_mark_eV": -14.1}, "Bi 6s": {"electrons_per_atom": 2.0, "centre_eV": -10.73, "lower_mark_eV": -12.4, "upper_mark_eV": -4.5}, "Bi 6p": {"electrons_per_atom": 2.5, "centre_eV": null, "lower_mark_eV": null, "upper_mark_eV": -2.3}, "Np 6d": {"electrons_per_atom": 1.9, "centre_eV": null, "lower_mark_eV": null, "upper_mark_eV": -1.2}, "Np 5f": {"electrons_per_atom": 4.2, "centre_eV": -0.35, "lower_mark_eV": -1.3, "upper_mark_eV": -0.1}, "Te 5s": {"electrons_per_atom": 1.8, "centre_eV": -10.37, "lower_mark_eV": -11.5, "upper_mark_eV": -8.8}, "Te 5p": {"electrons_per_atom": 4.7, "centre_eV": -1.89, "lower_mark_eV": -3.6, "upper_mark_eV": -0.9}}, "shares_within_0.3_eV_of_the_valence_band_top_percent": {"Np 5f": 80, "Te 5p": 17, "Bi 6p": 1, "the rest": 1}, "shares_within_0.3_eV_of_the_conduction_band_bottom_percent": {"Bi 6p": 37, "Np 5f": 30, "Te 5p": 15, "Np 6d": 5, "Te 5s": 5, "the rest": 8}, "shares_of_the_highest_filled_state_percent": {"Np 5f": 72, "Te 5p": 25, "Bi 6p": 1, "the rest": 1}, "shares_of_the_lowest_empty_state_percent": {"Bi 6p": 44, "Te 5p": 19, "Np 5f": 16, "Te 5s": 9, "the rest": 11}}, "ground_state": {"method": "r²SCAN+rVV10", "program": "our DFT code", "energy_above_hull_meV_per_atom": 5, "magnetic_order": "antiferromagnetic"}, "notes_on_the_results": {"notes": ["Part of Bi 6p lies far down, among the s bands, which pull its lower mark down to −8.7 eV, and can pull its centre too, which comes out at −3.61 eV, so neither is given as a value.", "Part of Np 6d lies far down, among the s bands, which pull its lower mark down to −10.5 eV, and can pull its centre too, which comes out at −3.09 eV, so neither is given as a value.", "Energies are from the valence-band top, and states are counted down to −12 eV, or −17 for K 3p, Bi 6s, Bi 6p, Np 6d, Te 5s and Te 5p. A shell may have gaps between its marks, so its centre is a mean and needn't be a level. Weight in a distant band can pull a mark far out, and the centre too.", "The highest energy at which K 3p holds most of the states is −14.04 eV, and the next band begins 1.30 eV above that.", "The remaining notes are on the crystal's structure and ground state.", "The spins lie 7.9 Å or more apart and hardly couple, so they would be paramagnetic at all but the lowest temperatures."]}, "run_times": {"this_property": ["Our DFT code, r²SCAN+rVV10 single point with density of states (24 atoms, 36 k-points, 240-point k-mesh for the density of states, spin-polarised): 6.9 min on 16 vCPUs (Intel Xeon)."]}}